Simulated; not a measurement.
{"formula": "Ce2UNpN6", "space_group": "P2_1/c", "property": "magnetic ground state among collinear orders", "method": {"name": "r²SCAN", "program": "dft", "known_error": "On compounds of Ce, Yb and the actinides in our tests, it told rightly whether a magnet has a net moment or is an antiferromagnet in 29 of 41, and gave moments to 30 of 43 that have no magnetic order."}, "notes": ["The moments are spins alone, and a site's is that within a sphere whose radius is about 0.4 of its atom's shortest bond.", "A label such as N1 counts that element's sites, in the structure's order.", "The values with spin–orbit coupling rest on a further run, with no atom moved and the spins started along c. All the others leave it out. A small change in Ce's spin doesn't show that the coupling matters little.", "The polarisation is averaged over about 0.1 eV.", "r²SCAN leaves the 4f electron of trivalent Ce at the Fermi level, which can make an insulator a metal. A partly filled 4f shell has several states in r²SCAN, and a calculation can end in one that is up to 0.1 eV per atom above the lowest.", "A partly filled 5f shell has several states in r²SCAN, and a calculation can end in one that is up to 0.1 eV per atom above the lowest, with another gap and another ranking of the magnetic orders. In our tests, r²SCAN's volumes for metals with moments on uranium, plutonium or americium ran from 6% too small to 15% too large. In our tests against measurement, r²SCAN bound U₂N₃ too strongly, by 0.12 to 0.15 eV per atom, though it had UN's formation energy right.", "The moments on neptunium are the spins alone, without the orbital moment, which opposes the spin and is usually as large or larger. The real moments on neptunium, and their order, may be quite different, and in many such metals they vanish.", "r²SCAN can give a metal moments that are too large, or that the real one lacks, and can choose the wrong order.", "The moment on Ce is the spin alone, without the orbital moment, which opposes the spin and is usually larger."], "caution": "Some of these results are doubtful; see the notes after them.", "structure": {"cell": {"a": 5.851, "b": 5.992, "c": 10.219, "beta": 124.9}, "sites": [["Ce", "4e", 0.2606, 0.0472, 0.75], ["U", "2a", 0, 0, 0], ["Np", "2d", 0.5, 0, 0.5], ["N", "4e", 0.1451, 0.0349, 0.2514], ["N", "4e", 0.2695, 0.6942, 0.0545], ["N", "4e", 0.3424, 0.1949, 0.055]], "relaxed_in": "r²SCAN", "starting_structure": "a calculated one from the Alexandria database"}, "values": {"magnetic_order": "ferromagnetic", "kind_of_order_is_decided_in_this_method": true, "net_moment_μB_per_formula_unit": 3.0, "magnetisation_T": 0.24, "site_moments_μB": {"Ce": 0.78, "U": 0.13, "Np": 1.21, "N1": -0.08, "N2": -0.08, "N3": -0.06}, "spin_polarisation_at_fermi_level_percent": 100, "whole_band_gap_of_the_insulating_spin_eV": 1.63, "with_spin_orbit": {"sizes_of_spin_moments_μB": {"Ce": 0.76, "Np": 1.11}, "net_spin_moment_μB_per_formula_unit": 2.86}, "without_it_on_the_same_k_points": {"sizes_of_spin_moments_μB": {"Ce": 0.78, "Np": 1.21}, "net_spin_moment_μB_per_formula_unit": 3.0}, "list_of_orders": [{"order": "parallel spins", "energy_meV_per_magnetic_atom": 0}, {"order": "spins opposed in all of the Np–Np pairs at 5.85 Å, half at 5.92 Å and none at 5.99 Å", "energy_meV_per_magnetic_atom": 7.7}, {"order": "spins opposed in half of the Np–Np pairs at 5.85 Å, half at 5.92 Å and half at 5.99 Å", "energy_meV_per_magnetic_atom": 7.7}, {"order": "spins opposed in all of the Np–Np pairs at 5.85 Å, half at 5.92 Å and all at 5.99 Å", "energy_meV_per_magnetic_atom": 9.6}, {"order": "Ce opposed to Np", "energy_meV_per_magnetic_atom": 15.5}]}, "ground_state": {"method": "r²SCAN", "program": "dft", "energy_above_hull_meV_per_atom": 10}, "notes_on_the_results": {"notes": ["By their coarse meshes of k-points, the list's energies can be several meV off.", "This is the lowest state found from 13 collinear starts. The list's distances and energies, per Ce or Np atom, are from rougher runs with fewer k-points, on the structure relaxed from parallel spins. With the full k-points, and relaxed only where that promised a gain, the best other state of short period lies 7.6 meV per Ce or Np atom higher. An order that turns over less often, as with two layers up and two down, or unevenly, as with one spin in four, lies closer to parallel spins, at +6.7 meV per Ce or Np atom with the full k-points, but isn't counted as the best other state. The list leaves out further states, from +11.6 up.", "It is a half-metal, with its gap in the minority spin. DFT can miss strong correlation in the 5f bands of uranium and neptunium, so the real states at the Fermi level may be quite different.", "Spin–orbit coupling takes the ground state's density of states at the Fermi level from 0.26 to 0.51 per eV per atom. So large a change may come from a sharp peak, and is then unreliable."]}}